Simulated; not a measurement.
{"formula": "RbScGeTe3", "space_group": "P2_1/m", "property": "relaxed structure and formation energy", "method": {"name": "r²SCAN+rVV10", "program": "dft"}, "notes": ["A learned potential took the relaxation's first steps, and DFT finished it. No distortion of lower symmetry was looked for, except any that an order of spins or orbitals brings, so the crystal may be unstable against one.", "The values with spin–orbit coupling rest on a further run, with no atom moved. All the others leave it out.", "The hull is built from a list of measured and predicted phases of these elements, in the same method. Most of those were relaxed by a learned potential and then loosely by DFT, which in a few left the potential's cell as it was.", "In our tests the cohesive energies of 22 transition metals missed by 0.4 eV per atom on average, and a compound carries its elements' errors in proportion.", "A label such as Te1 counts that element's sites, in the structure's order.", "The formation energy is relative to bcc Rb, hcp Sc (ferromagnetic in r²SCAN+rVV10, unlike the real metal; the moments lower that metal by about 40 meV per Sc atom), diamond Ge and trigonal Te.", "Our list of phases has no other structure of this formula, so none was compared.", "Without spin–orbit coupling, a narrow gap in r²SCAN+rVV10 of a compound of Sb, Te, Hg or Tl can be too wide as well as too narrow.", "With spin–orbit coupling a gap in r²SCAN+rVV10 is usually too narrow, so it needn't be nearer the real one than the gap without."], "values": {"formation_energy_eV_per_atom": -1.009, "energy_above_hull_meV_per_atom": 0, "cohesive_energy_eV_per_atom": 3.78, "band_gap_eV": 0.93, "gap_is_direct": false, "least_direct_gap_eV": 0.98, "density_g_per_cm3": 4.77, "volume_Å3_per_atom": 33.97, "magnetic_order": "none", "formation_energy_with_spin_orbit_eV_per_atom": -1.002, "band_gap_with_spin_orbit_eV": 0.77, "least_direct_gap_with_spin_orbit_eV": 0.77, "dimensions_of_bonding": 3, "is_polar": false, "nearest_neighbours_Å": {"Ge–Te": 2.66, "Sc–Te": 2.89, "Rb–Te": 3.61}, "neighbours": {"Rb": "7 Te at 3.61 to 3.80 Å and 1 Ge at 3.64 Å", "Sc": "6 Te at 2.89 to 2.98 Å [ScTe₆ octahedron]", "Ge": "3 Te (1 at 2.66 and 2 at 2.82 Å) and 2 Ge at 2.92 Å [GeTe₃, with angles of 95 and 99°]", "Te1": "1 Ge at 2.66 Å, 2 Sc at 2.95 Å and 2 Rb at 3.69 Å", "Te2": "3 Sc (1 at 2.89 and 2 at 2.91 Å) and 2 Rb at 3.61 Å", "Te3": "2 Ge at 2.82 Å, 1 Sc at 2.98 Å and 3 Rb (1 at 3.78 and 2 at 3.80 Å)"}, "shortest_distances_of_other_pairs_Å": {"Sc–Ge": 3.9}, "lowest_mixture_of_other_formulas": [{"formula": "RbScTe2", "space_group": "R-3m", "share_of_atoms": 0.667, "formation_energy_eV_per_atom": -1.474, "structure_is_by_analogy": true}, {"formula": "GeTe", "space_group": "R-3m", "share_of_atoms": 0.333, "formation_energy_eV_per_atom": -0.069, "structure_is_from": "Alexandria"}], "energy_above_that_mixture_meV_per_atom": -3}, "structure": {"cell": {"a": 9.21, "b": 4.16, "c": 11.473, "beta": 111.98}, "sites": [["Rb", "2e", 0.2248, 0.25, 0.2762], ["Sc", "2e", 0.6287, 0.25, 0.1564], ["Ge", "2e", 0.1179, 0.25, 0.5509], ["Te", "2e", 0.1264, 0.25, 0.785], ["Te", "2e", 0.6081, 0.25, 0.8985], ["Te", "2e", 0.667, 0.25, 0.426]], "relaxed_in": "r²SCAN+rVV10", "before_relaxation": {"source": "a calculated one from the Alexandria database", "space_group": "P2_1/m", "cell": {"a": 9.419, "b": 4.204, "c": 11.667, "beta": 112.32}, "sites": [["Rb", "2e", 0.2265, 0.25, 0.2748], ["Sc", "2e", 0.6304, 0.25, 0.1547], ["Ge", "2e", 0.1177, 0.25, 0.5545], ["Te", "2e", 0.1283, 0.25, 0.7884], ["Te", "2e", 0.6021, 0.25, 0.8975], ["Te", "2e", 0.6704, 0.25, 0.4219]]}}, "notes_on_the_results": {"notes": ["Through its 6 Te, Sc shares edges with 4 Sc and 2 Ge. Through its 3 Te, Ge shares edges with 2 Sc, and corners with 2 Ge (Ge–Te–Ge 95°). That count leaves out Rb.", "The relaxed crystal is itself among the listed phases, one from Alexandria.", "No moments survive from a start with parallel spins.", "The band gap is indirect, from a point near k = (0.46, 0.07, −0.46) to a point near k = (0.08, 0, 0.25). The least direct gap lies at Γ. Here k is in the reciprocal axes of the conventional cell."], "on_the_method": {"known_error": "On compounds with a large volume per atom in our tests, it missed measured formation enthalpies by 0.06 eV per atom and volumes by 1.7% on average. Its competing phases and elements may have used any of our builds. Put on one zero, their energies agreed within 0.13 meV per atom in nine of ten, but about one magnetic run in fifty ended in another state."}}, "run_times": {"relaxation_and_ground_state": ["The learned potential PET-MAD, first guess at the structure, which DFT may not use (12 atoms): 13 s on 4 vCPUs (AMD EPYC).", "r²SCAN+rVV10 single point, 2 runs (12 atoms): 25 s (36 k-points) and 37 s (30 k-points, spin-polarised) on 4 vCPUs (Intel Xeon).", "r²SCAN+rVV10 single point, 2 runs (12 atoms): 7 s (128 k-points) and 21 s (120 k-points) on 16 vCPUs.", "r²SCAN+rVV10 relaxation (12 atoms, 48 k-points, 6 steps): 16 s on 16 vCPUs (Intel Xeon).", "r²SCAN+rVV10 single point with band energies, 3 runs (12 atoms, 60 k-points): from 9 s (bands at 37 k-points) to 25 s (bands at 119 k-points) on 16 vCPUs (Intel Xeon), summing to 50 s.", "r²SCAN+rVV10+SOC single point with band energies, 2 runs (12 atoms, 36 k-points): 31 s (bands at 15 k-points) and 47 s (with a search for the band edges over many further k-points) on 16 vCPUs (Intel Xeon).", "Together these used 51 vCPU-minutes."]}}